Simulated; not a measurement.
{"series": "A molecule breaks one of a surface atom's bonds (the etchant: H₂O; the surface: amorphous Si₂N₂O with 1.7 NH₂, 3.4 OH and 3.4 NH per nm²; the site: 1; the bond: to *O (a back bond); the atom's end groups: (OH); the atom's bonds to the solid: 3)", "what_changes": "the proton's relay", "about": "These values are gathered from the members' own records, and the series may have further members that aren't given here. A pair of members is compared in the methods that have both. The methods disagree on it if two put it in opposite orders, each by more than any stated margin, and it's otherwise too close to tell if one is within that margin. Signs are counted likewise. A percentage is null where the mean size is within the margin. Agreement between methods doesn't show that they're right.", "quantities": [{"quantity": "the barrier from the lowest earlier minimum on the surface to the saddle, in eV"}, {"quantity": "the largest rise on the whole way from the reactants to the products, any desorption included, in eV"}, {"quantity": "the saddle's energy from the gas, in eV"}, {"quantity": "the adsorption energy, in eV"}, {"quantity": "the reaction energy, in eV", "methods_and_checks": ["Plane-wave PAW DFT on slabs in VASP 6.6.1, with no zero-point terms. A learned potential proposed the structures, r²SCAN+rVV10 converged them, and any other method is a single point on those. Where 17 saddles from the same search were set against experiments, mostly for small molecules on silicon and metals, r²SCAN+rVV10's energy from the gas was off by 0.38 eV on average (70% of their mean size), and too low in 16. Against seven measured activation energies of eliminations from silanes, halodisilanes and germanes in the gas, r²SCAN+rVV10 with zero-point terms was off by 0.18 eV on average (8%), and missed our mark on the changes between like reactions (0.28 eV off, or about 100% of their mean size). On those molecules ωB97M-V (7%) and CCSD(T) (5%) met our marks. The highest step of one atom's removal didn't predict the measured activation energies of eight whole etches of Si and SiO₂, and missed our mark. Three of those, all by halogens or their atoms, had a stage for which no path to a stable product was found, and the other five were off by 0.8 eV on average (about 80%). These checks, and any counts of repeated searches, are from calculations in our DFT code, another code. The quickest 26 of 28 steps that were searched afresh in both codes had the same sort of outcome, though in one a search found only a part of the path. Their r²SCAN+rVV10 barriers and other energies differed by a mean 0.018 eV (under 2%), and by at most 0.05 eV but for two reaction energies (0.13 and 0.28 eV), whose searches probably found different products. The other 2 weren't compared. RPBE has no dispersion term, so can put a state that dispersion binds, as it does a large adsorbed molecule, far too high. The methods' agreement is therefore also counted without it. A relay comes back unchanged, so it can't change this energy. Any differences here only show which forms of the surface and the product each case's search found."], "members": [{"member": "H₂O", "note": "Its own record lists a doubt.", "r²SCAN+rVV10": -0.48, "HSE06-D3(BJ)": -0.37, "rev-vdW-DF2": -0.39, "RPBE": -0.11}, {"member": "a group of the surface", "note": "Its own record lists a doubt. It's to the lowest product found. The path's own is -0.32 eV in r²SCAN+rVV10.", "r²SCAN+rVV10": -0.52, "HSE06-D3(BJ)": -0.41, "rev-vdW-DF2": -0.44, "RPBE": -0.15}, {"member": "none", "note": "Its own record lists a doubt. It's to the lowest product found. The path's own is -0.45 eV in r²SCAN+rVV10.", "r²SCAN+rVV10": -0.52, "HSE06-D3(BJ)": -0.41, "rev-vdW-DF2": -0.44, "RPBE": -0.15}], "agreement": {"margin": 0.03, "all methods but RPBE": {"on_each_member's_sign": {"agree": 3, "disagree": 0}, "on_each_pair's_order": {"agree": 2, "disagree": 0, "too_close_to_tell": 1}}, "all methods": {"on_each_member's_sign": {"agree": 3, "disagree": 0}, "on_each_pair's_order": {"agree": 2, "disagree": 0, "too_close_to_tell": 1}}, "HSE06-D3(BJ) against r²SCAN+rVV10": {"on_each_member's_sign": {"agree": 3, "disagree": 0}, "on_each_pair's_order": {"agree": 2, "disagree": 0, "too_close_to_tell": 1}, "mean_difference": 0.11, "mean_absolute_difference_as_percent_of_the_mean_size": 21.7, "mean_absolute_difference_in_changes_between_members_as_percent_of_their_mean_size": null}, "rev-vdW-DF2 against r²SCAN+rVV10": {"on_each_member's_sign": {"agree": 3, "disagree": 0}, "on_each_pair's_order": {"agree": 2, "disagree": 0, "too_close_to_tell": 1}, "mean_difference": 0.0833, "mean_absolute_difference_as_percent_of_the_mean_size": 16.4, "mean_absolute_difference_in_changes_between_members_as_percent_of_their_mean_size": null}, "RPBE against r²SCAN+rVV10": {"on_each_member's_sign": {"agree": 3, "disagree": 0}, "on_each_pair's_order": {"agree": 2, "disagree": 0, "too_close_to_tell": 1}, "mean_difference": 0.37, "mean_absolute_difference_as_percent_of_the_mean_size": 73.0, "mean_absolute_difference_in_changes_between_members_as_percent_of_their_mean_size": null}}}]}